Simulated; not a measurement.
{"formula": "Mg8Au3Bi2", "space_group": "Cmmm", "property": "Mössbauer parameters", "of": {"nucleus": "197Au"}, "method": {"name": "r²SCAN", "program": "dft", "known_error": "Those of linear gold(I) were 11 to 38% too small, and those of square-planar gold(III) up to 1.9 mm/s off, most of all where the measured one is near zero."}, "notes": ["Spin–orbit coupling is left out, which can move the gradients at and beside Au and Bi. In our tests it moved some heavy elements' by next to nothing, and Bi's in Bi₂Se₃ by over half.", "The line was fitted to shifts from −1.47 to +2.45 mm/s, so one outside that range may be further off."], "values": {"sites": {"Au1": {"isomer_shift_mm_per_s": null, "quadrupole_splitting_mm_per_s": 2.06, "Vzz_1e21_V_per_m2": 19.4, "asymmetry": 0.03, "Vzz_axis": "along b"}, "Au2": {"isomer_shift_mm_per_s": null, "quadrupole_splitting_mm_per_s": -2.68, "Vzz_1e21_V_per_m2": -25.2, "asymmetry": 0.15, "Vzz_axis": "along b"}}}, "structure": {"cell": {"a": 9.055, "b": 14.638, "c": 4.511}, "sites": [["Mg", "4i", 0, 0.1055, 0], ["Mg", "4i", 0, 0.3805, 0], ["Mg", "8q", 0.2512, 0.1131, 0.5], ["Au", "2c", 0.5, 0, 0.5], ["Au", "4g", 0.2556, 0, 0], ["Bi", "4j", 0, 0.2413, 0.5]], "relaxed_in": "r²SCAN", "starting_structure": "a calculated one from the Alexandria database"}, "ground_state": {"method": "r²SCAN", "program": "dft", "energy_above_hull_meV_per_atom": 39, "magnetic_order": "none"}, "notes_on_the_results": {"notes": ["The parameters are for atoms at rest. Velocities are for the γ ray of 77.3 keV. The splitting has the sign of eQVzz, for the ground level's tabulated quadrupole moment Q of +547 mb (Stone, IAEA, INDC(NDS)-0833, 2021). A site's number counts its element's sites in the structure's order.", "At Au1 the isomer shift comes out as +4.13 mm/s.", "At Au2 the isomer shift comes out as +4.90 mm/s.", "By Löwdin's projections in the DFT code, Au1's d orbitals hold 9.83 electrons, and dxy + dx²−y² − (dxz + dyz)/2 − dz² is −0.02, with z along the axis of Vzz; Au2's d orbitals hold 9.82 electrons, and dxy + dx²−y² − (dxz + dyz)/2 − dz² is 0.00, with z along the axis of Vzz. These counts move charge from anions to cations, so they compare only between sites with like neighbours, and to about 0.03 electron. A positive imbalance makes Vzz more positive, but uneven p orbitals, which aren't counted, often outweigh it.", "The isomer shift is against a source in Pt, from the density at the nucleus by a straight line that is fitted to the measured shifts of 12 sites. It misses those by nearly a fifth of their range, so the shift isn't given as a value."]}, "run_times": {"this_property": ["r²SCAN single point with electric field gradients (13 atoms, 600 k-points): 2.8 min on 4 vCPUs (Intel Xeon).", "r²SCAN single point with electric field gradients on a coarser k-mesh as a check (13 atoms, 288 k-points): 52 s on 4 vCPUs (Intel Xeon).", "r²SCAN single point (13 atoms, 288 k-points): 17 s on 16 vCPUs (AMD EPYC).", "Together these used 19 vCPU-minutes."]}}